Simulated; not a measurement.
{"formula": "Rh2Al", "space_group": "Pnma", "property": "Bader charges", "method": {"name": "r²SCAN, with Bader's analysis of the density", "program": "our DFT code", "known_error": "In our tests on over 100 crystals, our DFT code's and VASP's mean charges of an element differed by 0.01 e in the median, and by about 0.3 e at most, in perchlorates, where our DFT code's match a calculation with all the electrons."}, "notes": ["Sites are numbered by element in the order of the structure's list, and are given only where an element's atoms differ by 0.05 e or more.", "A Bader charge is not an oxidation state: in a salt it's usually smaller, and in an alloy it also counts how the atoms share the space.", "Our own script averages the atoms' charges, and gives any maximum of the density on a bond between two like atoms of a non-metal or metalloid to those atoms.", "Electrons between the atoms, as in an electride, count as an atom's unless the density has a maximum there."], "structure": {"cell": {"a": 5.225, "b": 4.081, "c": 7.623}, "sites": [["Rh", "4c", 0.0337, 0.25, 0.2226], ["Rh", "4c", 0.1721, 0.25, 0.5678], ["Al", "4c", 0.1865, 0.25, 0.9016]], "relaxed_in": "r²SCAN", "starting_structure": "a calculated one from the Open Quantum Materials Database"}, "values": {"mean_charges_e": {"Rh": -1.03, "Al": 2.06}, "charges_of_unlike_sites_e": {"Rh1": -0.88, "Rh2": -1.19}, "mean_basin_volumes_Å3": {"Rh": 17.8, "Al": 5.1}}, "ground_state": {"method": "r²SCAN", "program": "our DFT code", "energy_above_hull_meV_per_atom": 62, "magnetic_order": "none"}, "run_times": {"this_property": ["Our DFT code, r²SCAN single point with Bader charges (12 atoms, 540 k-points): 41 s on 4 vCPUs (AMD EPYC)."]}}